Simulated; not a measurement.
{"formula": "Ce2AmBi3", "space_group": "P-3m1", "property": "magnetic ground state among collinear orders", "method": {"name": "r²SCAN+rVV10", "program": "dft", "known_error": "On compounds of Ce, Yb and the actinides in our tests, it told rightly whether a magnet has a net moment or is an antiferromagnet in 29 of 41, and gave moments to 30 of 43 that have no magnetic order."}, "notes": ["The moments are spins alone, and a site's is that within a sphere whose radius is about 0.4 of its atom's shortest bond.", "A label such as Bi1 counts that element's sites, in the structure's order.", "The values with spin–orbit coupling rest on a further run, with no atom moved and the spins started along c. All the others leave it out. A small change in Ce's spin doesn't show that the coupling matters little.", "The polarisation is averaged over about 0.1 eV.", "Nearly all the compounds of Am from which the hull is built are copies of like elements' compounds, so a missing competing phase is likelier than usual.", "r²SCAN leaves the 4f electron of trivalent Ce at the Fermi level, which can make an insulator a metal. A partly filled 4f shell has several states in r²SCAN, and a calculation can end in one that is up to 0.1 eV per atom above the lowest.", "A partly filled 5f shell has several states in r²SCAN, and a calculation can end in one that is up to 0.1 eV per atom above the lowest, with another gap and another ranking of the magnetic orders. In our tests, r²SCAN's volumes for metals with moments on americium ran from 4 to 15% too large. In our tests against measurement, r²SCAN bound trivalent americium too weakly, by about 0.8 eV for each Am atom, and tetravalent by 0.4. So it can make americium divalent where it really isn't.", "The moments on americium are the spins alone, without the orbital moment. In trivalent americium, the usual kind, the orbital moment cancels the spin, so americium may really have no moment.", "DFT can miss strong correlation in the 5f bands of americium, so the real states at the Fermi level may be quite different.", "r²SCAN+rVV10 can give a metal moments that are too large, or that the real one lacks, and can choose the wrong order.", "The moment on Ce is the spin alone, without the orbital moment, which opposes the spin and is usually larger."], "caution": "Some of these results are doubtful; see the notes after them.", "structure": {"cell": {"a": 4.606, "c": 11.307}, "sites": [["Ce", "2d", "1/3", "2/3", 0.3314], ["Am", "1a", 0, 0, 0], ["Bi", "1b", 0, 0, 0.5], ["Bi", "2d", "1/3", "2/3", 0.8348]], "relaxed_in": "r²SCAN+rVV10", "starting_structure": "a guess, made by putting other elements into another crystal's structure, with its cell estimated from like compounds, by learned potentials and a fit to DFT's volumes"}, "values": {"magnetic_order": "ferromagnetic", "kind_of_order_is_decided_in_this_method": false, "net_moment_μB_per_formula_unit": 8.15, "magnetisation_T": 0.46, "site_moments_μB": {"Ce": 0.91, "Am": 6.41, "Bi1": -0.04, "Bi2": -0.11}, "spin_polarisation_at_fermi_level_percent": 88, "with_spin_orbit": {"sizes_of_spin_moments_μB": {"Ce": 0.89, "Am": 6.21}, "net_spin_moment_μB_per_formula_unit": 8.1}, "without_it_on_the_same_k_points": {"sizes_of_spin_moments_μB": {"Ce": 0.91, "Am": 6.41}, "net_spin_moment_μB_per_formula_unit": 8.18}, "list_of_orders": [{"order": "parallel spins", "energy_meV_per_magnetic_atom": 0}, {"order": "spins opposed in 2/3 of the Am–Am pairs at 4.61 Å, 2/3 of the Ce–Ce pairs at 4.65 Å and none at 6.54 Å", "energy_meV_per_magnetic_atom": 3.3}, {"order": "spins opposed in 2/3 of the Am–Am pairs at 4.61 Å, 1/3 of the Ce–Ce pairs at 4.65 Å and 2/3 at 6.54 Å", "energy_meV_per_magnetic_atom": 7.0}, {"order": "Am opposed to Ce", "energy_meV_per_magnetic_atom": 73}]}, "ground_state": {"method": "r²SCAN+rVV10", "program": "dft", "energy_above_hull_meV_per_atom": 33}, "notes_on_the_results": {"notes": ["By their coarse meshes of k-points, the list's energies can be several meV off.", "The magnetic order is undecided, since the lowest states are too close to rank with confidence. One of them has opposed spins and no net moment, and the values are for another.", "This is the lowest state found from nine collinear starts. The list's distances and energies, per Ce or Am atom, are from rougher runs with fewer k-points, on the structure relaxed from parallel spins. With the two compared states relaxed and with the full k-points, the best other state lies 1.4 meV per Ce or Am atom higher. The list leaves out further states, from +24 up."]}}